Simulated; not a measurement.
{"formula": "KNa4I5", "space_group": "Immm", "property": "spin–orbit splittings at the band edges", "method": {"name": "r²SCAN with spin–orbit coupling", "program": "dft", "known_error": "In our tests on 11 semiconductors with no atom heavier than tellurium, r²SCAN's split-off energies were typically 5% under the measured ones (in Carrier and Wei, arXiv:cond-mat/0403409), while its gaps are usually too narrow, and its spin splittings have had only one test against measurement (Sakano et al., arXiv:1205.3005)."}, "notes": ["The bands, and so the gap, were made self-consistent with spin–orbit coupling, with no atom moved.", "The crystal has an inversion, which with time reversal keeps every level twofold, so no band's spins are split.", "The remaining notes are on the crystal's structure and ground state.", "The gap of a halide in r²SCAN+rVV10 is typically 25 to 35% too narrow, by our tests.", "With spin–orbit coupling a gap in r²SCAN+rVV10 is usually too narrow, so it needn't be nearer the real one than the gap without."], "caution": "Some of these results are doubtful; see the notes after them.", "values": {"r²SCAN_gap_without_the_coupling_eV": 4.43, "r²SCAN_gap_with_the_coupling_eV": 4.11, "valence_top_at": "Γ", "conduction_bottom_at": "Γ", "valence_spin_splitting_meV": 0, "valence_spin_splitting_coefficient_α_eV_Å": 0, "conduction_spin_splitting_meV": 0, "conduction_spin_splitting_coefficient_α_eV_Å": 0}, "structure": {"cell": {"a": 4.584, "b": 6.582, "c": 23.106}, "sites": [["K", "2a", 0, 0, 0], ["Na", "4i", 0, 0, 0.2046], ["Na", "4i", 0, 0, 0.3982], ["I", "2d", 0.5, 0, 0.5], ["I", "4j", 0.5, 0, 0.1098], ["I", "4j", 0.5, 0, 0.3013]], "relaxed_in": "r²SCAN+rVV10", "starting_structure": "a calculated one from the Alexandria database"}, "ground_state": {"method": "r²SCAN+rVV10", "program": "dft", "energy_above_hull_meV_per_atom": 13, "magnetic_order": "none"}, "notes_on_the_results": {"notes": ["Without the coupling, the valence edge at Γ has three levels within 47 meV. With it, the second pair of levels there lies 30 meV lower than the first, and the third 329 meV lower. The closest fit to one threefold level has a split-off energy of 312 meV. That doesn't count as a value, since without the coupling another level lies only 131 meV beyond them, and may be among those pairs.", "Without the coupling, the conduction edge isn't a threefold level that lies clear of the other bands, so it gets no split-off energy."]}, "run_times": {"this_property": ["r²SCAN single point, 2 runs (10 atoms): 10 s (25 k-points) and 22 s (120 k-points) on 4 vCPUs (Intel Xeon).", "r²SCAN single point with band energies, 2 runs (10 atoms, 25 k-points): 10 s (bands at 4 k-points) and 27 s (bands at 59 k-points) on 4 vCPUs (Intel Xeon).", "r²SCAN+SOC single point with band energies (10 atoms, 25 k-points, with a search for the band edges over many further k-points): 8 s on 16 vCPUs (AMD EPYC).", "Together these used 6.7 vCPU-minutes."]}}